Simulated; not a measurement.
{"formula": "TaRhSn", "space_group": "F-43m", "property": "Seebeck coefficient against doping and temperature", "of": {"carriers": "electrons"}, "method": {"name": "Boltzmann equation at a constant relaxation time, on r²SCAN's bands with spin–orbit coupling", "program": "The DFT code and BoltzTraP2 26.3.1", "known_error": "In our only tests with gaps over 1 eV in r²SCAN, on three oxides and TiCoSb, whose gaps reach 2.2 eV, it fell short of all 14 measured coefficients, typically by a third."}, "notes": ["BoltzTraP2 interpolated the bands from 143 k-points that symmetry leaves distinct, and misses further points near the edges by about 2 meV.", "In an intermetallic compound of a transition metal, HSE06 can make the gap far too wide.", "Each mass is that of one parabolic band with as many electrons and the same conductivity or Seebeck coefficient. Those are of the electrons alone, and count the undoped crystal's own among them.", "While one sign of carrier conducts, the coefficient depends on how the relaxation time changes with energy, and not on its length. The second set of values has scattering in proportion to the density of states, which in doped crystals missed measurements by more, nearly always falling short, and sometimes had the wrong sign.", "Doping only moves the Fermi level in the static crystal's bands, which is crude at 10²¹ per cm³. Phonon drag and polarons are left out, and whether the crystal can be so doped or so heated isn't calculated.", "The remaining notes are on the crystal's structure and ground state.", "In an intermetallic compound, boride, carbide or silicide of a transition metal, the gap in r²SCAN can be too wide as well as too narrow.", "With spin–orbit coupling a gap in r²SCAN is usually too narrow, so it needn't be nearer the real one than the gap without."], "caution": "Some of these results are doubtful; see the notes after them.", "structure": {"cell": {"a": 6.155}, "sites": [["Ta", "4a", 0, 0, 0], ["Rh", "4c", 0.25, 0.25, 0.25], ["Sn", "4b", 0.5, 0.5, 0.5]], "relaxed_in": "r²SCAN", "starting_structure": "a calculated one from the Materials Project"}, "values": {"net_doping_per_cm3": [1e+18, 1e+19, 1e+20, 1e+21], "seebeck_coefficient_microvolt_per_K": {"300 K": [-456, -263, -100, -26], "600 K": [-552, -355, -172, -64], "900 K": [-583, -421, -233, -107]}, "seebeck_coefficient_with_scattering_by_density_of_states_microvolt_per_K": {"300 K": [-398, -208, -57, 18], "600 K": [-488, -292, -110, 18], "900 K": [-536, -346, -156, -2]}, "conductivity_over_relaxation_time_1e18_per_ohm_m_s": {"300 K": [0.083, 0.81, 7.3, 38], "600 K": [0.07, 0.69, 6.3, 36], "900 K": [0.06, 0.56, 5.2, 32]}, "undoped_seebeck_coefficient_microvolt_per_K": {"600 K": -545, "900 K": -308}, "undoped_seebeck_coefficient_with_scattering_by_density_of_states_microvolt_per_K": {"600 K": -930, "900 K": -625}, "undoped_conductivity_over_relaxation_time_1e18_per_ohm_m_s": {"600 K": 0.00024, "900 K": 0.018}, "undoped_carriers_of_each_sign_per_cm3": {"600 K": 2600000000000000.0, "900 K": 2.5e+17}, "fermi_level_above_the_conduction_band_bottom_eV": {"300 K": [-0.07, -0.01, 0.09, 0.33], "600 K": [-0.21, -0.09, 0.06, 0.31], "900 K": [-0.37, -0.19, 0.0, 0.27]}, "conductivity_mass_in_electron_masses": {"300 K": [0.34, 0.35, 0.39, 0.74], "600 K": [0.4, 0.41, 0.44, 0.79], "900 K": [0.5, 0.51, 0.55, 0.88]}, "seebeck_mass_in_electron_masses": {"300 K": [0.75, 0.75, 0.78, 0.86], "600 K": [0.78, 0.79, 0.81, 1.1], "900 K": [0.88, 0.88, 0.91, 1.3]}, "highest_power_factor_over_relaxation_time_1e10_W_per_m_K2_s": {"300 K": 7.8, "600 K": 19, "900 K": 37}, "doping_at_that_power_factor_per_cm3": {"300 K": 5e+19, "600 K": 1e+20, "900 K": 1e+21}, "seebeck_coefficient_at_that_power_factor_microvolt_per_K": {"300 K": -139, "600 K": -151, "900 K": -107}, "gap_of_these_bands_eV": 1.12}, "ground_state": {"method": "r²SCAN", "program": "dft", "energy_above_hull_meV_per_atom": 0, "magnetic_order": "none"}, "notes_on_the_results": {"notes": ["The undoped crystal's own electrons and holes change the coefficient by 10 μV/K or more up to 10¹⁸ per cm³ at 900 K, and the second set's often at heavier doping and lower temperature too. Those values hang on the gap, and on giving electrons and holes the same relaxation time. HSE06 gives these bands a gap of 1.45 eV.", "The bands have a gap of 1.12 eV, against a gap of 1.22 eV without spin–orbit coupling.", "Within 0.3 eV of their bottom, the conduction bands have minima at X (3 valleys). Valleys with a barrier of under 15 meV between them count as one.", "The undoped values hang on the gap, and the coefficient above all on the assumption that electrons and holes have the same relaxation time. At 600 K they hold only for a perfect crystal, since a real one's defects can outnumber so few carriers. At 600 K the coefficient can be tens of μV/K off, since the sums count no state over 18 kT from the Fermi level. At 300 K the gap is too wide for the sums to give them.", "The highest power factor is sought among the dopings of 10¹⁷ to 10²¹ per cm³ that give the coefficient the carriers' own sign, and leave the Fermi level within 0.5 eV of the gap. At 900 K it is still rising at one of those limits."]}, "run_times": {"this_property": ["r²SCAN+SOC single point with band energies, 3 runs (3 atoms, 6×6×6 k-mesh): from 7 s (bands at 35 k-points) to 12 s (bands at 39 k-points) on 4 vCPUs (Intel Xeon), summing to 31 s.", "BoltzTraP2, band interpolation and Boltzmann transport (3 atoms, 12 bands, 143 irreducible k-points): 11 s on 4 vCPUs (AMD EPYC).", "BoltzTraP2, band interpolation and search for valleys (3 atoms, 12 bands, 143 irreducible k-points): 4 s on 4 vCPUs (AMD EPYC).", "Together these used 3.1 vCPU-minutes."]}}